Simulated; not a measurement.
{"formula": "Ca10V6O25", "space_group": "P-6", "property": "elastic stiffness", "method": {"name": "r²SCAN, from the stresses under small strains with the atoms relaxed, at 0 K", "program": "dft", "known_error": "In our tests of r²SCAN on semiconductors and insulators without moments, the bulk modulus was typically 6% from the measured one (167 crystals), and the shear modulus 4%, mostly too high (57)."}, "notes": ["The remaining notes are on the crystal's structure and ground state.", "In our tests on thirteen oxides of pentavalent V, the gap in r²SCAN was from 13% narrower than the measured one to 30% wider, and more often wider."], "caution": "Some of these results are doubtful; see the notes after them.", "values": {"bulk_modulus_GPa": null, "shear_modulus_GPa": null, "young_modulus_GPa": null, "poisson_ratio": null, "elastically_stable": null, "elastic_constants_GPa": null, "density_g_per_cm3": 3.13}, "structure": {"cell": {"a": 9.944, "c": 6.86}, "sites": [["Ca", "2g", 0, 0, 0.2448], ["Ca", "2h", "1/3", "2/3", 0.2512], ["Ca", "3j", 0.4591, 0.1013, 0], ["Ca", "3k", 0.3834, 0.3233, 0.5], ["V", "3j", 0.0862, 0.72, 0], ["V", "3k", 0.0264, 0.3044, 0.5], ["O", "1e", "2/3", "1/3", 0], ["O", "3j", 0.0241, 0.8504, 0], ["O", "3j", 0.19, 0.4749, 0], ["O", "3k", 0.076, 0.8802, 0.5], ["O", "3k", 0.1582, 0.4981, 0.5], ["O", "6l", 0.0215, 0.6002, 0.1979], ["O", "6l", 0.3436, 0.097, 0.3069]], "relaxed_in": "r²SCAN", "starting_structure": "a calculated one from the Materials Project"}, "ground_state": {"method": "r²SCAN", "program": "dft", "energy_above_hull_meV_per_atom": 0, "magnetic_order": "none"}, "notes_on_the_results": {"notes": ["A strain of about 1% moves atoms by up to 0.32 Å, too far for the stresses to be taken as linear in it, so there are no reliable elastic constants. The crystal is very soft along that motion, or unstable. Atoms of the site O7, counting that element's sites in the structure's order, move furthest, one of them roughly along [121], under the strain ε₃ = +1%, ε₄ = +1.5% (x along a and y in the plane of a and b).", "A linear fit to the stresses all the same gives, in GPa, C₁₁ = 91.3, C₁₂ = 27.0, C₁₃ = 70.0, C₃₃ = 145, C₄₄ = 26.7 (atoms relaxed under strains of about 1%, x along a and y in the plane of a and b). Hill's mean of those gives a bulk modulus of 65.5 GPa and a shear modulus of 26.6 GPa. These numbers may be far off, and don't count as results.", "The remaining notes are on the crystal's structure and ground state.", "The crystal's relaxation began in space group P3 with 41 atoms in the primitive cell, and ended within 0.03 Å of the higher symmetry of space group P-6.", "Learned potentials relaxed some other structures of this formula and put them higher, and DFT didn't calculate them, so one may still be lower."]}, "run_times": {"this_property": ["r²SCAN relaxation in a fixed cell for the elastic constants, 4 runs (41 atoms, 36 k-points): from 88 s (5 steps) to 2.5 min (9 steps) on 16 vCPUs (AMD EPYC), summing to 7.7 min."]}}